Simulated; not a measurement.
{"formula": "Na2CrF8", "space_group": "C2/m", "property": "band gap", "method": {"name": "HSE06, without phonons or spin–orbit coupling", "program": "dft", "known_error": "In our tests on 44 magnetic insulators of 3d metals, HSE06 missed the measured gap, mostly an edge of absorption, by 0.7 eV on average, and was usually too wide."}, "notes": ["Coordinates of k are in the reciprocal axes of the conventional cell.", "The remaining notes are on the crystal's structure and ground state.", "r²SCAN can choose the wrong magnetic order, or give one to a crystal that really has none."], "caution": "The crystal's structure or ground state is in some doubt; see the notes after the results.", "structure": {"cell": {"a": 9.566, "b": 7.096, "c": 4.623, "beta": 113.71}, "sites": [["Na", "4i", 0.3327, 0, 0.667], ["Cr", "2a", 0, 0, 0], ["F", "4i", 0.116, 0, 0.793], ["F", "4i", 0.4211, 0, 0.2792], ["F", "8j", 0.12, 0.1759, 0.2561]], "relaxed_in": "r²SCAN", "starting_structure": "a calculated one from the Alexandria database"}, "values": {"band_gap_eV": 2.34, "gap_type": "direct", "valence_top_at": "zone-boundary point k = (0, 0, 0.5)", "conduction_bottom_at": "zone-boundary point k = (0, 0, 0.5)", "least_direct_gap_eV": 2.34, "sizes_of_the_largest_moments_within_atomic_spheres_μB": {"Cr": 0.85, "F": 0.49}}, "ground_state": {"method": "r²SCAN", "program": "dft", "energy_above_hull_meV_per_atom": 25, "band_gap_eV": 0.64, "magnetic_order": "ferrimagnetic", "kind_of_order_is_decided_in_this_method": false}, "notes_on_the_results": {"notes": ["Both edges belong to the spin of the positive moments.", "The valence bands are as high at a point near k = (0.2, 0.33, 0.4), to within 0.01 eV.", "The remaining notes are on the crystal's structure and ground state.", "The magnetic order is undecided, since the lowest states are too close to rank with confidence."]}, "run_times": {"this_property": ["HSE06 single point with band energies (11 atoms, 60 k-points, bands at 7 k-points, spin-polarised): 37 s on 16 vCPUs (Intel Xeon).", "PBEsol+U single point (11 atoms, 24 k-points, spin-polarised): 9 s on 4 vCPUs (Intel Xeon).", "PBEsol+U single point (11 atoms, 24 k-points, spin-polarised): 4 s on 16 vCPUs (Intel Xeon).", "PBEsol+U search for the lowest filling of the orbitals (11 atoms, 24 k-points, spin-polarised, light settings): 27 s on 4 vCPUs (Intel Xeon).", "HSE06 single point with band energies (11 atoms, 60 k-points, bands at 7 k-points, spin-polarised): 12 min on 16 vCPUs (Intel Xeon).", "Together these used 3.5 vCPU-hours."]}}